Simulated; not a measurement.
{"step": "CH2CNCH2* → CH2CN* + CH2*", "face": "Cu(111)", "about": "Part of a network of reactions for the thermal atomic layer deposition of Cu on itself. The slab was cut from the crystal at rev-vdW-DF2's lattice (a = 3.608 Å), and is 6.2 Å thick, with its lowest 50% of atoms held. In rev-vdW-DF2's tests of this slab with Cl, CO and an adatom, a finer k-mesh than the energies' moved an energy of adsorption by up to 0.02 eV (1.4%), a wider cell (where the site was the same) by 0.03 eV (2.2%), and more held layers by 0.04 eV (3.0%), where the percentages are of those energies' mean size.", "method": "Plane-wave PAW DFT in our DFT code. rev-vdW-DF2 made the structures and vibrations, from starts that learned potentials proposed, and r²SCAN+rVV10, optB88-vdW and RPBE are single points on those structures. optB88-vdW is close kin to rev-vdW-DF2, so their agreement shows little, and RPBE has no dispersion, so it binds large fragments too weakly. A star marks what is adsorbed. Each fragment is alone in its cell on a clean face, where a film that grows is crowded and rough. Energies are electronic, with no zero-point energy unless they say so. The slab is Cu64, with its lowest 32 atoms held, in a cell of 0.90 nm² by 22.5 Å, with a dipole correction. Its k-mesh is 2×2 shifted for structures and 4×4 shifted for energies, which are extrapolated from a Gaussian smearing of 0.2 eV. Each energy had a search for lower electronic states. rev-vdW-DF2's also tested for a magnet, and the other methods have spin only where it found one. Wavenumbers are with the slab held still, so by the reduced mass the stretch of a bond to one of its atoms is too low, by up to about half where that atom is much the lighter. Reactants and products are each at their lowest found, and apart, from runs that aren't among those timed here. Atoms count as bonded within 1.22 times the sum of their covalent radii plus 0.1 Å, and hollows of different stacking aren't told apart.", "search": "The learned potential PET-MAD began 18 scans and 40 guesses with the bonds half made, and refined the lowest, which it also tried at 24 other places. Another learned potential climbed from 32 copies of the lowest tops. DFT tried 3 of the lowest paths, and a lower one may exist. Moves between sites and conformers are taken to be faster than the step. One calculator jumped between all these structures, which is the likely cause of any warning on its trajectory's energy.", "known_errors": ["Against 15 barriers of small molecules on Ru, Rh, Ir and NiAl, derived from measurements (three are those of functionals that match molecular beams, one of them RPBE), the mean absolute error was 0.41 eV (46% of the mean size) in rev-vdW-DF2, 0.50 (55%) in r²SCAN+rVV10, 0.35 (39%) in optB88-vdW and 0.16 (18%) in RPBE. On average rev-vdW-DF2 put the 7 from the gas 0.56 eV (77%) too low, the 5 splittings on the surface 0.29 eV (31%) too low and the 3 recombinations 0.28 eV (22%) too high. In rev-vdW-DF2, 29 differences between them of over 0.2 eV (0.87 on average) were 58% off, and 86% had the right sign. So rev-vdW-DF2 missed our pass mark (0.2 eV and 25%, with differences under 50% off and 85% right in sign). RPBE met it. Trends between faces are barely tested. No measured case had a halogen, a precursor or a large ligand, or was on Mo or a silicide.", "A random 162 steps were searched again on PET-MAD alone, about three times as hard and from another seed. In rev-vdW-DF2 its top was over 0.1 eV lower (about 14% of a typical barrier) in 24, and that much higher in 11. Only 10 of the lower ones were converged saddles that lead to the products, and those were at most 0.5 eV lower.", "As a test of the program alone, VASP made r²SCAN+rVV10 single points on the same structures for 1099 steps of smaller fragments without spin. Its barriers differed from our DFT code's by a mean 0.004 eV (0.6% of their mean size), and by at most 0.03."], "outcome": "The top is a saddle that was converged on DFT's forces, with a negative curvature along its mode. DFT relaxations from its two sides gave the structures before and after it. Those could stop at 0.05 eV/Å, so either may be a shelf and no true minimum.", "top_above_the_reactants_eV": {"rev-vdW-DF2": 1.44, "r²SCAN+rVV10": 1.44, "optB88-vdW": 1.38, "RPBE": 1.28, "range": "0.16 eV, 12% of their mean size (0.06 eV without RPBE)"}, "reaction_energy_eV": {"rev-vdW-DF2": 0.69, "r²SCAN+rVV10": 0.47, "optB88-vdW": 0.67, "RPBE": 0.66, "range": "0.22 eV, 35% of their mean size (0.22 eV without RPBE)", "signs": "agree"}, "rates": {"about": "By transition-state theory, at kT/h over the highest in free energy of the top and the two sides, with no tunnelling, diffusion or count of equivalent paths. Where two fragments meet, a constant is per site, and is to be multiplied by both coverages. The adsorbate's atoms vibrate harmonically on a rigid slab, with imaginary modes and those under 50 cm⁻¹ raised to that, which understates the entropy of what is loosely bound.", "°C": [200, 300, 400], "forward": {"rev-vdW-DF2_zero_point_change_to_the_top_eV": -0.14, "rev-vdW-DF2_prefactor_over_the_top_at_300_°C_per_s": "6.8e+13", "log10_rate_constant_per_s": {"rev-vdW-DF2": [-0.1, 2.4, 4.2], "r²SCAN+rVV10": [-0.2, 2.4, 4.2], "optB88-vdW": [0.5, 2.9, 4.6], "RPBE": [1.5, 3.8, 5.4], "range": [1.7, 1.4, 1.2], "range_without_RPBE": [0.7, 0.5, 0.4]}}, "backward": {"rev-vdW-DF2_zero_point_change_to_the_top_eV": 0.03, "rev-vdW-DF2_prefactor_over_the_top_at_300_°C_per_s": "5.1e+12", "log10_rate_constant_per_s": {"rev-vdW-DF2": [4.5, 6.0, 6.9], "r²SCAN+rVV10": [2.1, 3.9, 5.2], "optB88-vdW": [4.9, 6.2, 7.2], "RPBE": [5.8, 7.0, 7.8], "range": [3.7, 3.1, 2.6], "range_without_RPBE": [2.8, 2.3, 2.0]}}}, "in_rev-vdW-DF2": {"apart": {"CH2CNCH2*": "C to 1 Cu; C to 2 Cu; N to 1 Cu", "CH2*": "C to 3 Cu", "CH2CN*": "C to 1 Cu; N to 1 Cu"}, "along_the_path": {"before": {"eV_against_the_top_on_the_structures_mesh": -0.93, "parting_N5–C6_Å": 1.43, "bonded": "C to 1 Cu (×2)"}, "top": {"eV_against_the_top_on_the_structures_mesh": 0.0, "parting_N5–C6_Å": 2.1, "bonded": "C to 1 Cu; C to 3 Cu"}, "after": {"eV_against_the_top_on_the_structures_mesh": -0.75, "parting_N5–C6_Å": 3.37, "bonded": "C to 1 Cu; N to 1 Cu; C to 3 Cu"}}, "at_the_top": {"bonds_to_the_slab_Å": {"C1–Cu(s)": [2.1], "C6–Cu(s)": [2.01, 2.17, 2.22]}, "own_bonds_Å": {"C1–H2": 1.1, "C1–H3": 1.1, "C1–C4": 1.4, "C4–N5": 1.18, "C6–H7": 1.1, "C6–H8": 1.11}, "bader_charge_e": -0.52, "bader_charges_e": {"C1": -0.09, "H2": 0.06, "H3": 0.06, "C4": 0.78, "N5": -1.12, "C6": -0.34, "H7": 0.07, "H8": 0.06}, "work_function_eV": {"clean": 5.02, "with_it": 4.93}, "d_band_centre_of_the_bonded_atoms_when_clean_eV": -2.44, "largest_move_of_a_slab_atom_Å": 0.19, "wavenumbers_cm-1": "381i 51 84 93 133 191 303 363 373 447 515 587 766 858 870 1030 1052 1300 1377 2065 2885 2962 2991 3050", "structure_Å": "C1 0.00 0.00 2.28; H2 -0.39 -0.98 2.58; H3 1.06 0.11 2.53; C4 -0.79 1.07 2.72; N5 -1.46 1.99 3.02; C6 -2.62 3.02 1.60; H7 -2.44 3.94 2.18; H8 -3.48 2.52 2.09; Cu(s) -0.12 0.13 0.18; Cu(s) -3.98 2.37 0.04; Cu(s) -2.71 4.59 0.04; Cu(s) -1.46 2.43 0.06"}}, "run_times": ["a search for a fragment's poses with the learned potential PET-MAD (72 atoms): 501 s on 16 vCPUs (AMD EPYC).", "a search for a step's saddles with the learned potential PET-MAD (72 atoms): 419 s on 16 vCPUs (AMD EPYC).", "rev-vdW-DF2 search for a saddle and its ends in our DFT code, with the learned potential PET-MAD choosing the steps, 2 runs (72 atoms): 457 to 666 s each on 16 vCPUs (AMD EPYC).", "rev-vdW-DF2 relaxation of a slab in our DFT code (64 atoms): 33 s on 16 vCPUs (AMD EPYC).", "rev-vdW-DF2 single point on a slab in our DFT code, with a search for lower electronic states, 3 runs (64 to 72 atoms): 61 to 485 s each on 16 vCPUs (AMD EPYC, Intel Xeon).", "r²SCAN+rVV10 single point on a slab in our DFT code, with a search for lower electronic states, 2 runs (64 to 72 atoms): 156 to 380 s each on 16 vCPUs (AMD EPYC, Intel Xeon).", "optB88-vdW single point on a slab in our DFT code, with a search for lower electronic states, 2 runs (64 to 72 atoms): 51 to 69 s each on 16 vCPUs (AMD EPYC).", "RPBE single point on a slab in our DFT code, with a search for lower electronic states, 2 runs (64 to 72 atoms): 42 to 45 s each on 16 vCPUs (AMD EPYC).", "searches for saddles and their ends with a learned potential, and not DFT (72 atoms): 22 s on one shared H100.", "rev-vdW-DF2 force constants of an adsorbate by finite differences in our DFT code, 2 runs (72 atoms): 286 to 637 s each on 16 vCPUs (AMD EPYC)."]}